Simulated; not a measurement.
{"formula": "Ca3MgSe4", "space_group": "P4/mmm", "property": "Seebeck coefficient against doping and temperature", "of": {"carriers": "holes"}, "method": {"name": "Boltzmann equation at a constant relaxation time, on r²SCAN's bands with spin–orbit coupling and without rVV10", "program": "The DFT code and BoltzTraP2 26.3.1", "known_error": "In our only tests with gaps over 1 eV in r²SCAN, on three oxides and TiCoSb, whose gaps reach 2.2 eV, it fell short of all 14 measured coefficients, typically by a third. Our checks add no k-points between the lines that a note describes, so a value can occasionally be off by several times what they show, above all where many bands cross near an edge, as in a supercell."}, "notes": ["Each mass is that of one parabolic band with as many holes and the same conductivity or Seebeck coefficient.", "The values without an axis are for grains of all orientations side by side.", "While one sign of carrier conducts, the coefficient depends on how the relaxation time changes with energy, and not on its length. The second set of values has scattering in proportion to the density of states, which in doped crystals missed measurements by more, nearly always falling short, and sometimes had the wrong sign.", "The highest power factor is sought among the dopings of 10¹⁷ to 10²¹ per cm³ that give the coefficient the carriers' own sign, and leave the Fermi level within 0.5 eV of the gap.", "Doping only moves the Fermi level in the static crystal's bands, which is crude at 10²¹ per cm³. Phonon drag and polarons are left out, and whether the crystal can be so doped or so heated isn't calculated.", "The remaining notes are on the crystal's structure and ground state.", "The gap in r²SCAN+rVV10 is typically 20 to 30% too narrow, by our tests."], "values": {"net_doping_per_cm3": [1e+18, 1e+19, 1e+20, 1e+21], "seebeck_coefficient_microvolt_per_K": {"300 K": [484, 292, 125, 27], "600 K": [582, 385, 197, 59], "900 K": [639, 441, 248, 96]}, "seebeck_coefficient_with_scattering_by_density_of_states_microvolt_per_K": {"300 K": [401, 215, 78, -2], "600 K": [512, 317, 138, 7], "900 K": [570, 372, 182, 26]}, "seebeck_coefficient_by_axis_microvolt_per_K": {"a": {"300 K": [478, 287, 125, 32], "600 K": [585, 388, 202, 69], "900 K": [647, 449, 257, 107]}, "c": {"300 K": [499, 304, 125, 8], "600 K": [578, 380, 186, 24], "900 K": [619, 421, 225, 52]}}, "conductivity_over_relaxation_time_1e18_per_ohm_m_s": {"300 K": [0.038, 0.37, 3.5, 22], "600 K": [0.033, 0.33, 3.1, 21], "900 K": [0.028, 0.28, 2.7, 19]}, "conductivity_over_relaxation_time_by_axis_1e18_per_ohm_m_s": {"a": {"300 K": [0.041, 0.4, 3.6, 25], "600 K": [0.035, 0.35, 3.3, 24], "900 K": [0.031, 0.3, 2.9, 23]}, "c": {"300 K": [0.032, 0.32, 3.3, 15], "600 K": [0.029, 0.29, 2.8, 14], "900 K": [0.024, 0.24, 2.2, 12]}}, "fermi_level_below_the_valence_band_top_eV": {"300 K": [-0.07, -0.01, 0.08, 0.3], "600 K": [-0.21, -0.09, 0.04, 0.29], "900 K": [-0.38, -0.2, -0.01, 0.26]}, "conductivity_mass_in_electron_masses": {"300 K": [0.75, 0.76, 0.8, 1.3], "600 K": [0.85, 0.86, 0.9, 1.4], "900 K": [1.0, 1.0, 1.0, 1.5]}, "seebeck_mass_in_electron_masses": {"300 K": [0.93, 0.95, 1.0, 0.89], "600 K": [1.0, 1.0, 1.0, 1.0], "900 K": [1.0, 1.0, 1.0, 1.1]}, "highest_power_factor_over_relaxation_time_1e10_W_per_m_K2_s": {"300 K": 5.5, "600 K": 13, "900 K": 20}, "doping_at_that_power_factor_per_cm3": {"300 K": 9e+19, "600 K": 2e+20, "900 K": 3e+20}, "seebeck_coefficient_at_that_power_factor_microvolt_per_K": {"300 K": 132, "600 K": 155, "900 K": 159}, "gap_of_these_bands_eV": 2.34}, "structure": {"cell": {"a": 4.118, "c": 11.569}, "sites": [["Ca", "1a", 0, 0, 0], ["Ca", "2h", 0.5, 0.5, 0.2546], ["Mg", "1b", 0, 0, 0.5], ["Se", "1c", 0.5, 0.5, 0], ["Se", "1d", 0.5, 0.5, 0.5], ["Se", "2g", 0, 0, 0.2596]], "relaxed_in": "r²SCAN+rVV10", "starting_structure": "a calculated one, made by putting other elements into a structure from the Materials Project or the Crystallography Open Database and relaxing it with the learned potential PET-OMat"}, "ground_state": {"method": "r²SCAN+rVV10", "program": "dft", "energy_above_hull_meV_per_atom": 34, "magnetic_order": "none"}, "notes_on_the_results": {"notes": ["The bands have a gap of 2.34 eV, against a gap of 2.48 eV without spin–orbit coupling.", "Within 0.3 eV of their top, the valence bands have maxima at Γ (one valley) and at Γ (one valley, 0.03 eV lower).", "The sums count the calculated bands' states within 1.2 eV of the band edges, with BoltzTraP2's limit on the Fermi function's argument (fd._FD_XMAX) set to 60. For the second set, our script finds the mean squared velocity at each energy in bins of 0.005 meV, on up to eight randomly shifted k-meshes.", "BoltzTraP2 interpolated the bands from 382 k-points that symmetry leaves distinct, and misses further points near the edges by about 1 meV. The crystal's lattice planes lie up to 11.6 Å apart, so each k-point near a band edge was put on a line of 16 across the zone, at right angles to those planes. As a check, the sums were repeated with lines of half as many, and with a Fourier series that is smoother from one line to the next, each time with other random shifts. That changes the given tables of Seebeck coefficients and conductivities by 1% or less, with a coefficient's size taken as at least 86 μV/K and at most 500."]}, "run_times": {"this_property": ["r²SCAN single point, 2 runs (8 atoms): 3 s (50 k-points) and 5 s (196 k-points) on 4 vCPUs.", "r²SCAN single point with band energies, 3 runs (8 atoms, 50 k-points): from 4 s (bands at 5 k-points) to 6 s (bands at 7 k-points) on 4 vCPUs, summing to 16 s.", "r²SCAN+SOC single point with band energies, 3 runs (8 atoms, 50 k-points): from 8 s (bands at 30 k-points) to 9 s (bands at 58 k-points) on 16 vCPUs (AMD EPYC), summing to 25 s.", "r²SCAN+SOC single point with band energies, 2 runs (8 atoms, 50 k-points, bands at 142 k-points): 2.0 to 3.3 min each on 4 vCPUs (Intel Xeon).", "BoltzTraP2, band interpolation and Boltzmann transport, 3 runs (8 atoms, 11 bands): from 13 s (207 irreducible k-points) to 15 s (382 irreducible k-points) on 4 vCPUs (Intel Xeon), summing to 42 s.", "BoltzTraP2, band interpolation and search for valleys (8 atoms, 11 bands, 104 irreducible k-points): 2 s on 4 vCPUs (AMD EPYC).", "Together these used 33 vCPU-minutes."]}}